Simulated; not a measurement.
{"subject": "Segregation of S in place of Mo to the coincidence interface of tetragonal MoSi2(110) with O-terminated α-quartz SiO2(0001)", "series": ["Guests in place of Mo at the coincidence interface of tetragonal MoSi2(110) with O-terminated α-quartz SiO2(0001), in which the guest changes", "S in place of Mo at the interfaces of MoSi2 (C11b), in which the other material or the faces that meet changes"], "method": "Plane-wave PAW r²SCAN, at a cutoff of 540 eV, with no spin–orbit coupling, zero-point energy or entropy. The periodic cell has 260 sites and one guest for every 1.59 nm² of the interface, 13.6 Å from its images. Its size is fixed, and its second interface, whose atoms are held, is 11.6 Å away across the MoSi2. The learned potential PET-MAD proposed forms at the interface from 53 starts. r²SCAN relaxed 4 of those forms, mostly the likeliest to be lowest. The perfect crystal, in a cell of 81 sites, was searched likewise. Throughout, the perfect crystal included, the guest replaces one Mo atom. It may prefer another sort of site, which isn't compared here. A guest beside a vacancy wasn't tried, and a large one may lie lower there. Nor was it tried on the sites of the SiO2 or inside that, where it may lie lower. Relaxations ran to 0.015 eV/Å, looser than the program's default, on 2 k-points with a Gaussian smearing of 0.25 eV. Each energy is a single point on 16 k-points, at a smearing of 0.15 eV, with a search for lower electronic states, extrapolated to no smearing. In those the program solves a few k-points and interpolates to the rest, which isn't its default, and the search's trials take a coarser mesh. The other cells' meshes are about as dense. The other methods are such single points on r²SCAN's lowest structures, scaled to their own volume of MoSi2: PBEsol (510 eV, lengths × 0.9978) and RPBE (510 eV, lengths × 1.0101). Neighbours are an element's atoms up to 1.25 times as far as its nearest. A segregation energy is a form's energy less that of the guest's lowest form in the perfect crystal, so a negative one means that the interface binds it. The perfect crystal's lowest form was also relaxed in r²SCAN in a cell of 432 sites. That changes its lowest energy by +0.00 eV in r²SCAN, +0.01 eV in PBEsol and +0.01 eV in RPBE, and the segregation energies count from there. Whether the guest would dissolve or precipitate isn't tested.", "known_errors": "In our tests on 6 cases at interfaces, twice the area moved the lowest segregation energy by 0.04 eV on average (8% of the mean size, and at most 0.11 eV), and the change in the work of separation by 0.07 eV on average (8% of the mean size, and at most 0.18 eV). Harder searches on other potentials found a form over 0.05 eV lower, in the bulk or at the interface, in none of 20 random cases, and on the faces in 4 of 20. None of those tests had a compound wire or SiO2. In MoSi2 and WSi2 a defect's energy can converge slowly with the cell's size. So a weak binding's sign may differ at a lower coverage. ", "lab_check": "Too few measurements could be compared to pass or fail our segregation energies at interfaces. Against the only one, a loosely measured enthalpy at Al's interface with Al₂O₃, r²SCAN bound the guest too weakly, by 57% of the measured size.", "clean_interface": {"method": "r²SCAN", "surface_cells_of_wire_and_partner": [9, 7], "angle_between_their_shortest_lattice_vectors_deg": 19.0, "wire_strain_percent": 0, "partner_principal_strains_percent": [4.4, 4.0], "wire_thickness_A": 11.6, "partner_thickness_A": 11.3, "wire_atoms_in_a_full_layer": 27, "wire_atoms_added_at_the_interface": 6, "wires_outer_layers": [{"atoms": 6, "spacing_from_the_partners_first_layer_A": 0.84}, {"atoms": 27, "spacing_from_the_partners_first_layer_A": 2.99}], "pairs_across_the_interface": {"Mo-O": {"shortest_A": 1.95, "within_2.64_A": {"pairs_per_nm2": 2.5, "mean_A": 2.26}}, "Mo-Si": {"shortest_A": 3.43}, "Si-O": {"shortest_A": 1.62, "within_2.12_A": {"pairs_per_nm2": 7.5, "mean_A": 1.64}}, "Si-Si": {"shortest_A": 2.95}}, "work_of_separation_J_m2": 5.44, "parted_face": "The faces keep the interface's own arrangement or number of atoms, so they aren't both perfect.", "work_of_adhesion_against_a_perfect_face_J_m2": 4.83, "work_of_parting_one_layer_within_the_wire_J_m2": 3.98, "bonds_that_the_partners_bare_face_formed_A": {"O-O": [1.45, 1.6, 1.61, 1.61, 1.61, 1.62]}, "partner": "Every layer of it has distorted, by 0.36 to 0.96 Å.", "found_by": "learned potentials' searches over translations and the number of the wire's formula units, with the lowest forms relaxed in r²SCAN. The orientation and termination were chosen, and the interface was kept sharp.", "antisites": "The clean interface already has Mo on a site of the crystal's Si (1.3 Å from the plane). Sites here are named by their atoms in the clean cell. So a guest or vacancy in such an atom's place is really on the other sublattice, and its binding includes that antisite's removal, while the other element in its place restores the crystal's order."}, "in_the_perfect_crystal": [{"form": "in place of Mo", "r²SCAN": {"site_without_the_guest": {"neighbours": "10 Si at a mean 2.60 Å and 4 Mo at a mean 3.20 Å", "Voronoi_volume_A3": 13.3}, "guest_off_that_site_A": 0.84, "guest_to_neighbours_A": {"Si": [2.08, 2.38, 2.38, 2.38, 2.39]}, "guest_Voronoi_volume_A3": 13.6, "largest_move_of_the_host_A": 0.3, "guest_Bader_charge_e": -1.58}}], "at_the_interface": [{"form": "in place of Mo, 1.3 Å from the plane", "such_places_per_nm2": 0.63, "r²SCAN": {"site_without_the_guest": {"neighbours": "1 O at a mean 2.39 Å, 5 Si at a mean 2.72 Å and 4 Mo at a mean 2.75 Å", "Voronoi_volume_A3": 16.1}, "guest_off_that_site_A": 0.43, "guest_to_neighbours_A": {"Si": [2.42, 2.85, 2.88, 2.9], "Mo": [2.53, 2.54, 2.56, 2.85], "O": [3.04]}, "guest_Voronoi_volume_A3": 17.2, "largest_move_of_the_host_A": 0.32, "guest_Bader_charge_e": -0.82, "segregation_energy_eV": -6.41}}, {"form": "off its site, 0.4 Å from the plane, with one Mo site (the roomiest) left empty 1.5 Å away", "such_places_per_nm2": 0.63, "r²SCAN": {"site_without_the_guest": {"neighbours": "6 Si at a mean 2.55 Å and 4 Mo at a mean 2.94 Å", "Voronoi_volume_A3": 17.2}, "guest_off_that_site_A": 1.51, "guest_to_neighbours_A": {"Si": [2.3, 2.82], "Mo": [2.43, 2.43], "O": [2.92, 3.5, 3.52, 3.53]}, "guest_Voronoi_volume_A3": 21.3, "largest_move_of_the_host_A": 0.94, "guest_Bader_charge_e": -1.0, "segregation_energy_eV": -5.04}}], "lowest_form": {"segregation_energy_eV": {"r²SCAN": -6.41, "PBEsol": -6.13, "RPBE": -5.95}, "agreement": "The methods agree on the sign. In r²SCAN, PBEsol and RPBE the interface binds the guest. They span 0.46 eV, or 7% of the largest."}, "cohesion": {"method": "The cell is parted between its two materials by 13 Å of vacuum, with a dipole correction, and relaxed. The change in the work of separation is the guest's energy on the faces less that in its lowest form at the interface (Rice and Wang's measure), so a positive one strengthens it and a negative one embrittles it. This is ideal brittle parting, with no plasticity, and it matters only as far as the guest gathers there. r²SCAN relaxed 4 of the potential's forms on the faces. The two materials stay joined at the cell's second interface.", "lab_check": "This sort missed its lab check, of the sign of a guest's effect on adhesion. With the guest in the lowest form that counted on either face, r²SCAN (in some cases r²SCAN+rVV10) had the right sign in 12 of 13 cases where it lowers a measured adhesion, and in 6 of 11 where it raises one (3 of 11 before we found values on oxides' faces unsound, and stopped counting them). With the guest kept on the wire's face those were 9 of 13 and 9 of 11. Most of the measurements are loose, and a bare face can be far more reactive than a real one.", "doubts": ["The bare oxygen-rich face is far more reactive than a real one, and the lowest way of pairing its oxygens wasn't searched for.", "Some of these results are doubtful; see the notes after them."], "with_the_guest_on_the_face_of_the_wire": {"form": "in place of Mo, 0.7 Å beneath the outermost plane of the face of MoSi2, though open to the vacuum", "r²SCAN": {"site_without_the_guest": {"neighbours": "4 Mo at a mean 2.75 Å and 5 Si at a mean 2.79 Å"}, "guest_off_that_site_A": 1.44, "guest_to_neighbours_A": {"Si": [2.11], "Mo": [2.56, 2.64]}, "largest_move_of_the_host_A": 0.45, "guest_Bader_charge_e": -1.14, "change_in_work_function_eV": 0.07, "segregation_energy_eV": -7.75}, "change_in_work_of_separation_eV_per_guest": {"r²SCAN": -1.34, "PBEsol": -0.88, "RPBE": -1.03}, "at_this_coverage": {"r²SCAN": {"J_m2": -0.13, "percent_of_the_clean_work": -2.5}}, "agreement": "The methods agree on the sign. In r²SCAN, PBEsol and RPBE it lowers the work of this parting, which may not be the easiest. They span 0.46 eV, or 34% of the largest."}, "with_the_guest_on_the_face_of_the_other_material": "No value is given. That parting may be the easier one.", "notes_on_the_results": {"doubts": ["The host's moves on the faces count from a stored cell, which moves by up to 0.2 Å with no guest.", "In r²SCAN, PBEsol and RPBE, on the faces, the cell without the guest is magnetic, and the guest can change its moments.", "The clean MoSi2 parts more easily within itself, so this isn't where the joint would break, and its own atoms may also gain by staying on the other face.", "So its faces are metastable, and the value of a guest that disturbs them is unsure by up to about 2.0 eV."]}}, "structure": {"about": "The lowest form at the interface, relaxed in r²SCAN, in Å, from the guest outwards. The interface is normal to z.", "cell": [[13.552, 0.0, 0.0], [6.744, 11.755, 0.0], [-0.234, 0.089, 22.927]], "atoms": "S 0.00 0.00 0.00; Si 2.10 1.19 -0.19; Mo -0.20 2.51 -0.22; Mo 2.07 -1.47 -0.19; Mo 0.88 0.47 -2.36; Si -0.27 -2.83 -0.09; Mo -2.47 -1.39 -0.18; Si -1.38 -0.80 -2.40; Si -2.60 1.28 -0.05; O -0.89 -0.32 2.89; Si -2.31 -0.41 2.03; Si -1.37 1.84 -2.35; Si 0.90 -2.13 -2.38; Si 2.19 -2.42 2.03; O 0.84 -2.43 2.97; Si 0.07 -1.26 3.80; Si 0.86 3.14 -2.39; Si 3.17 -0.82 -2.40; Si 1.98 3.81 -0.21; Si 4.36 -0.18 -0.14; Si 3.15 1.82 -2.41; Mo -3.62 0.54 -2.38; Mo -1.36 -3.41 -2.42; O 2.19 2.57 2.82; Si -2.40 3.81 -0.14; O -3.36 0.41 2.98; Si 2.07 -4.09 -0.15; Si 3.56 2.16 2.01; O 1.26 -0.36 4.45; Si -0.22 -0.14 -4.64; Si -2.43 -3.97 -0.13; Si -4.75 -0.09 -0.12; Si -3.61 -2.08 -2.39; Mo 4.24 2.47 -0.24; Mo -0.22 4.99 0.88; Si 4.32 -2.78 -0.18; Si 2.03 1.15 -4.65; Si 1.18 3.55 3.65; O 4.23 1.01 2.92; Mo 3.17 -3.43 -2.40; Mo -0.24 2.47 -4.63; Mo -1.38 4.46 -2.40; O 0.29 4.50 2.69; Mo 2.03 -1.44 -4.64; O 0.18 2.66 4.57; O -0.90 -1.97 4.88; Si -3.63 3.14 -2.41; Si 0.91 -4.72 -2.40; Mo -0.24 -5.39 -0.28; Si -2.51 1.16 -4.66; Si -0.24 -2.76 -4.67; Si -4.72 -2.72 -0.15; Mo -2.50 -1.45 -4.63; Mo -4.83 2.52 -0.19; O 3.26 -3.31 2.88; O -2.44 2.18 4.71; Si -3.75 1.55 4.05; Mo 5.41 0.51 -2.43; Mo 3.13 4.43 -2.43; Si 2.47 -0.53 5.52; Si -1.10 2.50 5.55; Si 0.87 5.74 -2.35; Si 5.43 -2.11 -2.43; O 3.96 -0.59 4.89; Si 2.02 3.79 -4.67; O -4.60 2.77 3.38; Si 4.29 -0.14 -4.68; Si -5.87 -0.79 -2.40; Si -3.62 -4.72 -2.36; Si 5.06 0.11 3.95; O -3.60 -2.26 4.85; O -5.36 -2.23 2.90; Si -2.48 3.79 -4.67; O -3.67 -4.30 3.26; Si 2.05 -4.06 -4.69; Si -2.25 -2.16 5.74; Si -3.36 -5.27 2.00; Si 6.47 1.15 -0.13; Si 4.29 5.01 -0.25; Si -2.49 -4.05 -4.65; Si -4.74 -0.13 -4.68; Si 5.40 3.12 -2.47; O -0.84 1.27 6.57; O 2.18 4.40 4.62; Mo 4.26 2.49 -4.68; Si -4.61 -3.18 3.97; O 5.93 -1.09 3.29; Si -0.26 5.09 -4.66; Si 4.27 -2.77 -4.70; O 2.26 -1.93 6.27; Mo 0.90 0.51 -6.86; O 2.43 0.72 6.52; Si 3.97 -4.73 3.34; O -4.76 0.87 5.11; Si -1.41 -0.80 -6.85; Mo -4.76 2.47 -4.65; Mo -0.22 -5.36 -4.66; Mo -4.63 -5.39 -0.09; Mo -6.98 -1.47 -0.22; Si -6.65 -1.63 2.11; O 0.13 -5.85 4.19; Mo -5.86 -3.42 -2.40; O -2.41 -0.89 6.72; Si -4.76 -2.75 -4.69; Si 0.92 -2.10 -6.90; Si -1.40 1.81 -6.99; Si 0.87 3.01 -6.81; O 2.81 -5.58 4.15; O 1.28 -4.37 5.98; Si 6.49 3.80 -0.25; O -1.35 3.88 6.36; Si 3.12 -0.81 -6.95; O -2.06 -3.55 6.54; Si -1.61 0.25 7.57; O 4.84 4.12 4.42; Mo -1.35 -3.39 -6.87; O 6.12 1.09 4.67; Mo -3.62 0.51 -6.87; Si 1.48 -5.70 5.09; Si 3.58 4.33 5.44; Si 3.16 1.82 -6.99; O 4.85 5.79 2.44; Si 1.86 -3.28 7.02; O 3.62 3.09 6.47; Si -6.89 -4.15 -0.12; Si -3.59 -2.07 -6.96; Si 6.54 1.16 -4.66; Si 4.25 5.08 -4.70; O 6.74 3.86 2.61; Si 7.66 1.83 -2.38; Si 3.08 1.88 7.41; Si 5.41 5.75 -2.43; Mo -1.36 4.40 -6.89; Mo 3.16 -3.39 -6.94; Si 5.84 4.93 3.43; Si -3.67 3.09 -6.87; Si 0.91 -4.74 -6.95; O -5.75 -3.92 4.82; O -0.48 -0.50 8.47; Mo -7.01 -1.45 -4.66; Si -6.23 1.01 5.76; Mo -4.74 -5.37 -4.69; O 0.71 -2.91 8.09; Mo 5.39 0.52 -6.86; Mo 3.15 4.42 -7.00; O 1.87 2.43 8.31; Si 8.09 3.09 2.04; Si 6.55 3.78 -4.70; O -2.70 1.11 8.41; Si -0.26 -0.15 -8.92; Si -0.91 5.11 7.31; Si 5.43 -2.09 -6.94; Si 0.85 5.84 -6.95; Si -2.72 -4.84 7.24; Si -5.88 -0.77 -6.96; Si -3.63 -4.69 -6.98; O 3.22 -3.88 7.66; Mo 7.67 4.43 -2.43; O 3.76 5.74 6.18; O -6.48 -0.32 6.61; Si 5.38 3.10 -6.94; Si -7.00 -4.05 -4.66; Si 0.16 -1.83 9.16; O 4.31 1.30 8.29; Mo 1.98 -1.42 -9.14; Mo -0.27 2.36 -9.16; Si -0.20 -2.84 -9.02; O 0.26 4.58 8.30; Mo -2.43 -1.40 -9.20; O -4.29 3.29 8.02; Mo -5.87 -3.38 -6.92; Si -8.12 -4.73 -2.34; Si 1.96 1.17 -9.42; Si 1.36 4.15 -8.77; Si 1.04 3.48 9.20; O -4.14 -4.40 7.87; O 5.32 -1.18 8.30; Si -7.22 -4.12 5.47; Si -2.59 1.20 -9.54; Si 4.38 -0.09 -9.02; Si -3.61 2.28 9.08; O -1.67 -5.36 8.34; Si -2.65 3.79 -8.96; O 7.25 2.37 6.62; Si 8.72 5.09 -0.15; O -2.21 5.63 8.12; O -5.71 -2.23 8.11; O -7.56 -2.78 6.32; O 1.47 -1.40 10.04; Si -7.00 -1.65 7.34; O -0.05 2.60 10.03; O -8.38 -4.35 4.37; O -0.96 -2.54 10.05; Si 4.96 0.12 9.20; Si 1.98 -4.16 -9.38; Mo 4.30 2.41 -9.24; Si 5.40 5.76 -6.92; Si 7.68 1.80 -6.98; O -3.56 -2.52 9.59; Mo -0.22 -5.38 -9.06; Mo -4.80 2.45 -9.10; Si -4.77 -3.30 8.88; Si -4.73 -2.75 -9.10; Si 4.30 -2.74 -9.36; Mo -9.22 -5.36 -0.08; Si -4.74 -0.25 -9.60; Si -2.43 -4.01 -9.63; O -9.00 -5.48 2.05; O -2.63 3.15 10.06; O -7.10 -5.41 6.44; O 3.85 -0.30 10.31; O 2.04 0.06 -10.84; O -4.81 1.62 9.93; O -1.48 1.49 -10.95; Si 8.79 5.09 -4.66; Mo 7.64 4.43 -6.87; O 2.11 4.23 10.15; Si -2.43 -2.56 10.75; Si 7.90 3.71 7.24; O 8.32 4.76 6.08; Si -1.35 2.81 10.97; Si 2.58 -0.91 11.08; Si 4.29 5.25 -9.21; O 6.75 4.32 8.21; O -0.64 3.80 -10.80; O 2.83 -5.17 9.85; O 3.32 -2.17 -10.80; Si 6.52 1.25 -9.40; O -2.34 -1.39 -11.20; Mo -7.04 -1.38 -9.06; O 0.21 -5.71 10.12; Mo -4.79 -5.30 -9.18; Mo -9.25 -5.36 -4.67; Si -0.45 5.46 -10.31; Si 9.94 5.75 -2.37; Si -8.14 -4.72 -7.02; O 6.33 0.59 9.90; Si 6.56 3.82 -9.03; O 1.58 -4.25 -11.07; O 4.80 4.47 10.06; Si 5.89 5.29 9.19; O 3.95 2.68 -11.17; O -5.73 -4.09 9.90; O -2.36 -4.02 -11.31; Si 1.61 -5.42 10.87; Si 3.49 4.16 10.99; O -5.10 -0.40 -11.28; Si -5.95 0.94 10.83; Si -7.01 -3.90 -9.50; O 3.52 5.20 -10.75; O -8.38 -3.92 9.42; O 7.31 1.86 -10.92; Si -7.21 -4.20 10.51; Si 9.93 5.74 -6.97; O -7.12 -3.30 -11.14; Si 8.74 5.01 -9.43; Si -9.60 -4.78 8.77; Mo -9.27 -5.37 -9.14; O -7.40 -5.73 11.02; O 9.02 5.00 -11.12"}, "run_times": ["relaxations with the learned potential PET-MAD, which propose the guest's sites, 3 runs (81 to 260 atoms): 66 to 1,691 s each on 16 vCPUs (AMD EPYC, Intel Xeon).", "r²SCAN relaxation, 5 runs (81 atoms): 50 to 426 s each on 8 vCPUs (AMD EPYC, Intel Xeon).", "r²SCAN single point, with a search for lower electronic states, in the DFT code, 4 runs (81 atoms): 222 to 445 s each on 8 vCPUs (AMD EPYC).", "PBEsol stresses of the perfect crystal, for its lattice, in the DFT code (3 atoms): 20 s on 16 vCPUs (AMD EPYC).", "PBEsol single point, with a search for lower electronic states, in the DFT code, 4 runs (81 atoms): 78 to 133 s each on 8 vCPUs (AMD EPYC).", "RPBE stresses of the perfect crystal, for its lattice, in the DFT code (3 atoms): 19 s on 16 vCPUs (AMD EPYC).", "RPBE single point, with a search for lower electronic states, in the DFT code, 4 runs (81 atoms): 99 to 173 s each on 8 vCPUs (AMD EPYC).", "r²SCAN relaxation, 9 runs (260 atoms): 275 to 1,853 s each on 16 vCPUs (AMD EPYC, Intel Xeon).", "r²SCAN single point, with a search for lower electronic states, in the DFT code, 3 runs (260 atoms): 1,169 to 3,473 s each on 32 vCPUs (AMD EPYC, Intel Xeon).", "PBEsol single point, with a search for lower electronic states, in the DFT code, 6 runs (260 to 432 atoms): 24 to 94 s each on one H100.", "PBEsol single point, with a search for lower electronic states, in the DFT code (260 atoms): 448 s on 32 vCPUs (AMD EPYC).", "RPBE single point, with a search for lower electronic states, in the DFT code, 6 runs (260 to 432 atoms): 24 to 98 s each on one H100.", "RPBE single point, with a search for lower electronic states, in the DFT code (260 atoms): 518 s on 32 vCPUs (Intel Xeon).", "r²SCAN relaxation, in which at least one calculation stopped for want of memory: 2,984 s on 16 vCPUs (Intel Xeon).", "r²SCAN relaxation, 8 runs (260 to 432 atoms): 18 to 87 s each on one H100.", "r²SCAN single point, with a search for lower electronic states, in the DFT code, 6 runs (260 to 432 atoms): 69 to 241 s each on one H100.", "rev-vdW-DF2 stresses of the perfect crystal, for its lattice, in the DFT code (3 atoms): 36 s on 16 vCPUs (Intel Xeon).", "rev-vdW-DF2 single point, with a search for lower electronic states, in the DFT code, 2 runs (81 atoms): 110 to 112 s each on 8 vCPUs (AMD EPYC).", "rev-vdW-DF2 single point, with a search for lower electronic states, in the DFT code, 2 runs (432 atoms): 26 to 34 s each on one H100."]}